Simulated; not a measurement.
{"formula": "Ta2O5", "space_group": "C2/m", "property": "phonon spectrum", "method": {"name": "harmonic phonons by finite displacements in r²SCAN+rVV10", "program": "The DFT code for the forces and phonopy 4.13 for the interpolation, with our own scripts for the force constants and sums", "known_error": "In our tests of r²SCAN on insulators without moments, the highest optical frequency at Γ, without any longitudinal shift, was typically 1.3% from the measured one (91 crystals) and the entropy at 298 K 1.2% (62), with nine in ten within about 6 and 4%, but one soft polar mode was 30% too low."}, "notes": ["The force constants are from frozen waves at 6 distinct wavevectors, on a superlattice that is at least 7 Å across. One 10.5 Å across wasn't run, since it might have passed our limits on one calculation's memory, time or number of runs.", "The LO–TO splitting is from Born charges and ε∞ found by perturbation theory with r²SCAN.", "The optical frequencies at Γ are without the shift of the longitudinal modes.", "The sums over the modes are given whether or not the crystal survives to each temperature, and leave out anharmonicity and thermal expansion.", "An instability between the calculated wavevectors could be missed, as could a weak one to a uniform strain.", "The Debye temperature is that of a Debye spectrum with the same mean frequency, and can lie far from the usual one, which rests on the sound waves.", "The dispersion's lines are in the reciprocal axes of the conventional cell, and run from Γ up to the wave that doubles the primitive cell. A point with * is interpolated, which is least sure for the lowest branches, and can make a real mode imaginary. At ζ = 0 the longitudinal modes have their shift for that direction. On a superlattice under 10 Å across, a low mode with * can be off by half or more, as one was in our test of HfVGe. Here the interpolation may well make the lowest modes too soft.", "Wavevectors q are in the reciprocal axes of the conventional cell.", "The values leave out spin–orbit coupling.", "The remaining notes are on the crystal's structure and ground state.", "The gap in r²SCAN+rVV10 is typically 20 to 30% too narrow, by our tests."], "caution": "Some of these results are doubtful; see the notes after them.", "structure": {"cell": {"a": 38.951, "b": 3.83, "c": 3.868, "beta": 90.11}, "sites": [["Ta", "4i", 0.0487, 0, 0.0242], ["Ta", "4i", 0.2847, 0, 0.0279], ["Ta", "4i", 0.382, 0, 0.0299], ["O", "2a", 0, 0, 0], ["O", "4i", 0.0499, 0, 0.5059], ["O", "4i", 0.1049, 0, 0.9948], ["O", "4i", 0.2284, 0, 0.9971], ["O", "4i", 0.2834, 0, 0.51], ["O", "4i", 0.3333, 0, 0.0074], ["O", "4i", 0.3832, 0, 0.5119], ["O", "4i", 0.4383, 0, 0.0009]], "relaxed_in": "r²SCAN+rVV10", "starting_structure": "a calculated one from the Materials Project"}, "values": {"has_imaginary_modes": null, "highest_frequency_cm-1": 1033, "optical_frequencies_at_gamma_cm-1": [22, 22, 39, 39, 51, 51, 54, 88, 88, 99, 108, 116, 116, 130, 130, 162, 162, 181, 183, 192, 201, 205, 210, 218, 221, 221, 222, 224, 255, 255, 265, 268, 276, 281, 281, 282, 302, 302, 321, 375, 487, 488, 502, 537, 537, 537, 553, 554, 564, 572, 572, 587, 591, 595, 687, 687, 687, 868, 1013, 1013], "highest_longitudinal_frequency_at_gamma_cm-1": 1016, "frequencies_at_zone_boundary_cm-1": {"q = (1, 0, 0)": [13, 13, 23, 23, 25, 44, 49, 50, 51, 64, 66, 86, 94, 94, 116, 116, 142, 146, 150, 176, 176, 184, 203, 204, 215, 215, 215, 215, 223, 244, 250, 254, 261, 262, 273, 275, 280, 282, 282, 296, 315, 315, 482, 497, 497, 537, 537, 537, 549, 549, 555, 565, 567, 576, 587, 594, 594, 687, 687, 687, 1013, 1014, 1015], "q = (0, 0, 1/2)": [28, 49, 56, 56, 97, 97, 105, 106, 117, 118, 127, 128, 182, 183, 184, 227, 228, 230, 230, 240, 254, 257, 262, 264, 285, 286, 286, 292, 292, 294, 301, 303, 303, 322, 324, 332, 332, 362, 370, 406, 413, 414, 425, 435, 436, 470, 470, 484, 512, 512, 513, 673, 673, 673, 689, 693, 695, 954, 955, 979, 1001, 1028, 1028], "q = (1, 0, 1/2)": [38, 38, 65, 78, 79, 92, 104, 104, 110, 110, 122, 152, 182, 183, 184, 215, 224, 236, 236, 246, 247, 258, 260, 266, 284, 286, 287, 292, 294, 294, 302, 302, 303, 321, 327, 329, 344, 348, 373, 406, 413, 415, 426, 428, 442, 465, 479, 479, 512, 512, 512, 673, 673, 673, 690, 691, 696, 950, 967, 967, 1013, 1014, 1033], "q = (1/2, 1/2, 0)": [58, 59, 59, 60, 60, 65, 91, 94, 94, 145, 147, 147, 158, 159, 168, 183, 189, 189, 205, 205, 207, 215, 215, 216, 242, 246, 246, 265, 265, 265, 316, 316, 327, 328, 333, 334, 336, 338, 339, 341, 346, 346, 396, 396, 405, 411, 418, 418, 552, 552, 556, 565, 565, 566, 704, 704, 704, 851, 851, 851, 928, 928, 928], "q = (1/2, 1/2, 1/2)": [68, 70, 70, 91, 92, 95, 103, 105, 107, 147, 148, 150, 151, 151, 151, 203, 210, 210, 262, 262, 274, 275, 275, 280, 280, 284, 287, 287, 292, 293, 295, 296, 297, 369, 369, 379, 382, 387, 391, 396, 403, 404, 432, 432, 433, 434, 435, 436, 666, 666, 668, 675, 675, 676, 687, 687, 689, 978, 978, 979, 1007, 1007, 1008]}, "dispersion_cm-1": {"(ζ, 0, 0)": {"ζ = 0": [0, 0, 0, 22, 22, 39, 39, 51, 51, 54, 88, 88, 99, 108, 116, 116, 130, 130, 162, 162, 183, 192, 201, 205, 210, 218, 221, 221, 222, 224, 255, 255, 261, 265, 270, 276, 281, 281, 283, 302, 302, 321, 487, 487, 502, 537, 537, 537, 547, 553, 554, 564, 572, 572, 590, 591, 595, 687, 687, 687, 1013, 1013, 1016], "ζ = 1/2*": [7, 12, 18, 24, 29, 32, 44, 50, 51, 54, 87, 91, 91, 97, 111, 123, 137, 137, 155, 169, 181, 188, 199, 210, 211, 212, 218, 218, 223, 235, 254, 255, 261, 263, 272, 275, 280, 281, 282, 297, 309, 319, 484, 492, 501, 537, 537, 537, 547, 551, 555, 565, 569, 575, 588, 592, 595, 687, 687, 687, 1013, 1013, 1015], "ζ = 1": [13, 13, 23, 23, 25, 44, 49, 50, 51, 64, 66, 86, 94, 94, 116, 116, 142, 146, 150, 176, 176, 184, 203, 204, 215, 215, 215, 215, 223, 244, 250, 254, 261, 262, 273, 275, 280, 282, 282, 296, 315, 315, 482, 497, 497, 537, 537, 537, 549, 549, 555, 565, 567, 576, 587, 594, 594, 687, 687, 687, 1013, 1014, 1015]}, "(0, ζ, 0)": {"ζ = 0": [0, 0, 0, 22, 22, 39, 39, 51, 51, 54, 88, 88, 108, 116, 116, 130, 130, 140, 162, 162, 181, 183, 192, 201, 205, 218, 221, 221, 222, 224, 255, 255, 265, 268, 276, 281, 281, 283, 302, 302, 306, 321, 375, 487, 487, 502, 537, 537, 553, 553, 564, 572, 572, 587, 591, 595, 687, 687, 687, 836, 868, 1013, 1013], "ζ = 1/2*": [58, 59, 59, 61, 61, 65, 92, 92, 95, 145, 146, 148, 156, 164, 165, 185, 185, 191, 205, 206, 206, 215, 215, 216, 243, 244, 247, 265, 265, 266, 314, 321, 322, 330, 333, 334, 336, 338, 339, 342, 343, 348, 394, 401, 401, 414, 415, 419, 552, 552, 556, 565, 565, 566, 704, 704, 704, 851, 851, 851, 928, 928, 928], "ζ = 1": [13, 13, 23, 23, 25, 44, 49, 50, 51, 64, 66, 86, 94, 94, 116, 116, 142, 146, 150, 176, 176, 184, 203, 204, 215, 215, 215, 215, 223, 244, 250, 254, 261, 262, 273, 275, 280, 282, 282, 296, 315, 315, 482, 497, 497, 537, 537, 537, 549, 549, 555, 565, 567, 576, 587, 594, 594, 687, 687, 687, 1013, 1014, 1015]}, "(0, 0, ζ)": {"ζ = 0": [0, 0, 0, 22, 22, 39, 39, 51, 51, 54, 88, 88, 99, 108, 116, 116, 130, 130, 162, 162, 182, 183, 201, 201, 210, 218, 221, 221, 222, 224, 255, 255, 265, 268, 276, 279, 281, 283, 302, 302, 318, 374, 391, 487, 488, 502, 537, 537, 537, 553, 556, 564, 572, 572, 587, 591, 687, 687, 687, 868, 966, 1013, 1013], "ζ = 1/4*": [27, 28, 50, 52, 96, 97, 107, 111, 127, 150, 151, 156, 169, 174, 174, 175, 179, 182, 199, 201, 210, 220, 227, 228, 228, 231, 236, 237, 238, 248, 254, 255, 256, 300, 301, 303, 348, 357, 362, 379, 382, 384, 399, 425, 435, 480, 484, 494, 527, 527, 527, 654, 657, 662, 680, 680, 680, 845, 846, 906, 983, 1013, 1017], "ζ = 1/2": [28, 49, 56, 56, 97, 97, 105, 106, 117, 118, 127, 128, 182, 183, 184, 227, 228, 230, 230, 240, 254, 257, 262, 264, 285, 286, 286, 292, 292, 294, 301, 303, 303, 322, 324, 332, 332, 362, 370, 406, 413, 414, 425, 435, 436, 470, 470, 484, 512, 512, 513, 673, 673, 673, 689, 693, 695, 954, 955, 979, 1001, 1028, 1028]}}, "density_of_states": {"bin_width_cm-1": 100, "percent_of_modes": [8, 22, 23, 13, 10, 4, 10, 1, 2, 5, 2]}, "mean_frequency_cm-1": 367, "mean_frequency_by_element_cm-1": {"Ta": 188, "O": 439}, "debye_temperature_of_the_mean_frequency_K": 704, "widest_gap_cm-1": 0, "zero_point_energy_meV_per_atom": 68.3, "vibrational_free_energy_meV_per_atom": {"50 K": 68, "100 K": 66, "200 K": 56, "298 K": 39, "600 K": -50, "1000 K": -223}, "vibrational_entropy_J_per_K_mol_atoms": {"50 K": 1.5, "100 K": 5.3, "200 K": 13.6, "298 K": 20.4, "600 K": 35.2, "1000 K": 47.3}, "isochoric_heat_capacity_J_per_K_mol_atoms": {"50 K": 3.1, "100 K": 8.5, "200 K": 15.4, "298 K": 18.9, "600 K": 22.9, "1000 K": 24.1}, "isochoric_specific_heat_at_298_K_J_per_g_K": 0.3, "mean_on_site_force_constant_N_per_m": {"Ta": 514, "O": 242}, "rms_displacement_along_one_axis_at_298_K_Å": null, "rms_displacement_along_one_axis_at_0_K_Å": null, "rms_displacement_by_axis_at_298_K_Å": null}, "measured": ["Measured on Ta2O5 (phase not stated): heat capacity 19.19 J/(K·mol of atoms) (294.2 K, compressed pellets).", "Measured on Ta2O5 (phase not stated): heat capacity 135 J/(mol K) (300 K, crystalline material).", "Measured on Ta2O5 (phase not stated): heat capacity 135.1 J/(mol K) (298 K).", "Measured on Ta2O5 (β): standard entropy 20.44 J/(K·mol of atoms) (298 K).", "Measured on Ta2O5 (phase not stated): standard entropy 34.2 cal/(mol K) (298 K)."], "ground_state": {"method": "r²SCAN+rVV10", "program": "dft", "energy_above_hull_meV_per_atom": 34, "magnetic_order": "none"}, "notes_on_the_results": {"notes": ["No mode is imaginary at the wavevectors that were calculated. Between them the interpolation dips to 21i cm⁻¹ in a few modes, which is probably its own error. Calculated directly at q = (1/8, 1/8, 0), where it gave 20i, the lowest mode is 23 cm⁻¹.", "The zone's boundary is listed only where a wave doubles the cell. The softest mode there has 80% of its kinetic energy on Ta and 20% on O, and moves the atoms mostly along b. O moves furthest.", "The spectrum has no gap wider than 6 cm⁻¹.", "The displacements are unsettled and may be far off, and the sums at 50 to 200 K are less sure than the rest, since they rest on the longest waves, which the interpolation makes too soft.", "A mode at Γ or on the zone's boundary is too soft, beside the calculation's noise, to be sure of its frequency or that it's real.", "The remaining notes are on the crystal's structure and ground state.", "The crystal's relaxation began in space group C2 with 21 atoms in the primitive cell, and ended within 0.03 Å of the higher symmetry of space group C2/m.", "The crystal's strongest bonds, judged by their lengths, formed layers before its relaxation, and now form a three-dimensional network.", "The crystal lies 34 meV per atom above another structure of this formula, one built by analogy with a form of Nb₂O₅, in space group C2/c."]}, "run_times": {"this_property": ["r²SCAN+rVV10 single point, 210 runs: from 9 s (21 atoms, 160 k-points) to 7.2 min (42 atoms, 80 k-points) on 16 vCPUs, summing to 2.6 h.", "r²SCAN DFPT permittivity and Born charges with their ground state (21 atoms, 49 k-points, further k-points of its own for the field's response): 20 s on 16 vCPUs (AMD EPYC).", "phonopy, phonon spectrum and thermal properties from given force constants (21 atoms): 10 s on 4 vCPUs (AMD EPYC).", "phonopy, phonon density of states from given force constants (21 atoms): 6 s on 4 vCPUs (AMD EPYC).", "phonopy, phonon dispersion from given force constants (21 atoms): 1 s on 4 vCPUs (AMD EPYC).", "Together these used 42 vCPU-hours."]}}